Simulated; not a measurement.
{"formula": "Sr2PdZnN", "space_group": "P2_1/m", "property": "orbital make-up of the electronic states", "method": {"name": "r²SCAN, with Löwdin's projections of the states", "program": "our DFT code", "known_error": "In our tests on 61 crystals, our DFT code and VASP agreed within 0.05 eV on a centre and 1 point on a share nine times in ten, but another choice of orbitals often changes a share by 10 to 60% of itself, and typically moves a centre by 0.1 eV, or by 0.3 for an early metal's d and 0.7 for a metal's p."}, "notes": ["Our DFT code projects the states on free atoms' orbitals, made orthogonal by Löwdin's method, and our own script averages over energy, so counts and shares are approximate.", "A shell's centre is the mean energy of the middle 80% of its filled states, over all its element's atoms, and its marks are the means around their 10% and 90% points. Its count includes its share of the bonds, so a formally empty shell has one too.", "What a shell has below the lowest energy that is counted, as in the 2s bands of N, O and F, is left out, so its count can be short.", "In our tests against measurement (in arXiv:1505.05245 and arXiv:2007.11150), r²SCAN put the d states of Zn and Cd 1.6 to 3.2 eV too high.", "Energies are from the Fermi level, and states are counted down to −12 eV, or −17 for Zn 3d. A shell may have gaps between its marks, so its centre is a mean and needn't be a level. Weight in a distant band can pull a mark far out, and the centre too.", "Densities of states are of both spins, and are converged to about 5%, except beside narrow peaks and in dips. Those at the Fermi level are averaged over about 0.1 eV, so beside a steep edge they take in its tail.", "The empty d shell of Sr is projected on for the shares, and not for the counts.", "The d shell of Sr is wide enough to take in part of the neighbours' states, so its weight at the Fermi level can be too high."], "caution": "Some of these results are doubtful; see the notes after them.", "structure": {"cell": {"a": 6.85, "b": 4.013, "c": 8.657, "beta": 109.02}, "sites": [["Sr", "2e", 0.177, 0.25, 0.3732], ["Sr", "2e", 0.2055, 0.25, 0.9683], ["Pd", "2e", 0.6923, 0.25, 0.3063], ["Zn", "2e", 0.5275, 0.25, 0.7432], ["N", "2e", 0.8217, 0.25, 0.8288]], "relaxed_in": "r²SCAN", "starting_structure": "a calculated one from the Alexandria database"}, "values": {"filled_shells": {"Pd 4d": {"electrons_per_atom": 9.7, "centre_eV": -2.83, "lower_mark_eV": -3.5, "upper_mark_eV": -2.3}, "Zn 3d": {"electrons_per_atom": 9.9, "centre_eV": -7.37, "lower_mark_eV": -7.5, "upper_mark_eV": -7.2}, "N 2p": {"electrons_per_atom": 4.8, "centre_eV": -2.31, "lower_mark_eV": -4.2, "upper_mark_eV": -1.6}}, "states_at_the_fermi_level_per_eV_per_atom": 0.42, "mean_states_per_eV_per_atom_in_ranges_from_the_fermi_level": {"−1.5 to 0 eV": 0.17, "−0.3 to 0 eV": 0.3, "0 to 0.3 eV": 0.44, "0 to 1.5 eV": 0.46}, "shares_at_the_fermi_level_percent": {"Sr 4d": 36, "N 2p": 16, "Pd 4d": 4, "Zn 3d": 1, "the rest": 43}, "states_at_the_fermi_level_per_eV_per_atom_of_its_element": {"Sr 4d": 0.38, "Pd 4d": 0.093, "Zn 3d": 0.023, "N 2p": 0.34}}, "ground_state": {"method": "r²SCAN", "program": "our DFT code", "energy_above_hull_meV_per_atom": 72, "magnetic_order": "none"}, "notes_on_the_results": {"notes": ["Within 1.5 eV of the Fermi level the density of states, per eV and atom and averaged over about 0.1 eV, is highest (0.70) at +1.40 eV. Within 1.5 eV of the Fermi level it is lowest (0.048) at −1.15 eV.", "The rest of the states lies in shells that aren't named, such as most elements' outer s, or in no orbital, as between the atoms. At the Fermi level it is so large that the named shells are a poor description. Most metals' empty p shells aren't projected on, so their neighbours' counts and shares take in part of that weight."]}, "run_times": {"this_property": ["Our DFT code, r²SCAN single point with density of states, 2 runs (10 atoms, 270 k-points, 1,280-point k-mesh for the density of states): 36 to 50 s each on 16 vCPUs (AMD EPYC).", "Of these, the runs added for the analysis of the shells (methods run: r²SCAN) used 9.6 vCPU-minutes.", "Of these, the runs added for the analysis of the Fermi level (methods run: r²SCAN) used 13 vCPU-minutes.", "A calculation may also rest on runs that weren't added for it."]}}